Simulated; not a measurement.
{"formula": "FeNiPt2", "space_group": "I4/mmm", "property": "magnetocrystalline anisotropy and orbital moments", "method": {"name": "r²SCAN with spin–orbit coupling, in the projected form, by second variation, summed by tetrahedra", "program": "dft", "known_error": "On 20 ferromagnetic metals in our tests, given their measured structures and orders, it had the measured easy direction for 16 and the anisotropy constant within a factor of two for 10, but another order can reverse its sign. r²SCAN has no unique form for spins that can tilt. On 60 random magnets with small cells, in the DFT code but with smearing, older PAW data and coarser k-meshes, the spin–orbit part in its multicollinear form, which we trust less, differed from the projected form's by a median of 21%, and had the other sign for 6. In the projected form, second variation came within 10% of self-consistent runs for 56 of the 58 of those that had both."}, "notes": ["The anisotropy field is 2K/M, the magnetic hardness is √(K/μ₀M²), and the bound on the energy product is for a coercivity as large as that field.", "With so heavy an element, second variation can be a third off a self-consistent result.", "The anisotropy is for 0 K, and includes the dipolar energy. We haven't tested the orbital moments against measurements.", "The remaining notes are on the crystal's structure and ground state.", "r²SCAN puts the magnetic metals Cr, Fe and Co too low in energy beside many of their compounds, so one that has been made can seem unstable, most of all where that element is among its competing phases.", "r²SCAN can give a metal moments that are too large, or that the real one lacks, and can choose the wrong order."], "caution": "The crystal's structure or ground state is in some doubt; see the notes after the results.", "structure": {"cell": {"a": 3.862, "c": 7.248}, "sites": [["Fe", "2a", 0, 0, 0], ["Ni", "2b", 0, 0, 0.5], ["Pt", "4d", 0, 0.5, 0.25]], "relaxed_in": "r²SCAN", "starting_structure": "a calculated one from the Alexandria database"}, "values": {"anisotropy_constant_MJ_per_m3": 2.43, "anisotropy_energy_meV_per_magnetic_atom": 0.41, "easy_axis": "c", "direction_is_clear_of_the_k_point_error": true, "anisotropy_field_T": 5.7, "magnetic_hardness_parameter": 1.64, "bound_on_the_energy_product_kJ_per_m3": 226, "spin_magnetisation_T": 1.07, "orbital_moments_μB": {"spins along c": {"Fe": 0.082, "Ni": 0.038, "Pt": 0.088}, "spins along a": {"Fe": 0.084, "Ni": 0.022, "Pt": 0.094}}}, "ground_state": {"method": "r²SCAN", "program": "dft", "energy_above_hull_meV_per_atom": 17, "magnetic_order": "ferromagnetic"}, "notes_on_the_results": {"notes": ["Spin–orbit coupling is added to the collinear state by second variation. In r²SCAN the spin moments within atomic spheres are Fe 3.40, Ni 0.93, Pt 0.41 μB. The magnetic atoms are taken to be those of Fe and Ni.", "The easy axis is c. Spins at right angles to it, along a, cost 0.41 meV per magnetic atom more, so K = 2.43 MJ/m³, to within about 0.21 from the k-points and how they are summed.", "In meV per magnetic atom, the energy along a less that along c is made of +0.49 from spin–orbit coupling in second variation with smearing, −0.07 from removing the smearing and −0.01 from the dipolar fields between the atoms (without a sample's shape). Half the change in each element's spin–orbit energy is Fe −0.20, Ni +0.30, Pt +0.31. That splits what two elements cause together equally between them, and would add up to the first part if second order were exact.", "Orbital moments are means over a site's atoms, projected on orthogonalised (Löwdin) atomic orbitals, in second variation, and positive where parallel to the atom's spin.", "The dipolar part is summed over the spin density of the run without spin–orbit coupling. It leaves out each atom's field on itself, taking an atom to be all the points that lie nearest to it.", "In its projected form, r²SCAN sees the spin density only along the direction that is being tested, so a tilt of the spins away from that direction has no exchange field.", "The finest k-mesh has 23,328 points. The directions' energies are summed on it by tetrahedra, which have no smearing but converge more slowly with the k-mesh. The density, the spin and orbital moments and the elements' shares have a Gaussian smearing of 0.1 eV. The PAW data and the cutoff, of 627 eV, are the defaults of the DFT code.", "The remaining notes are on the crystal's structure and ground state.", "The crystal lies 17 meV per atom above another structure of this formula, one from the Materials Project in space group P4/mmm."]}, "run_times": {"this_property": ["r²SCAN single point (4 atoms, 864 k-points, spin-polarised): 13 s on 4 vCPUs (Intel Xeon).", "NumPy and SciPy, dipolar sum over the spin density: 1 s on 4 vCPUs (Intel Xeon).", "r²SCAN single point with force-theorem magnetic anisotropy, continued from the converged state, 2 runs (4 atoms, 864 k-points, spin-polarised): 71 s (6,912-point k-mesh for the non-self-consistent bands) and 2.5 min (23,328-point k-mesh for the non-self-consistent bands) on 4 vCPUs (Intel Xeon).", "Together these used 16 vCPU-minutes."]}}